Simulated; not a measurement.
{"formula": "Cu6Au8Ga", "space_group": "R-3", "property": "relaxed structure and formation energy", "method": {"name": "r²SCAN", "program": "dft", "known_error": "On alloys and other crystals with few anions or none in our tests, it missed measured formation enthalpies by 0.05 eV per atom and volumes by 1.5% on average. Its competing phases and elements may have used any of our builds. Put on one zero, their energies agreed within 0.13 meV per atom in nine of ten, but about one magnetic run in fifty ended in another state."}, "notes": ["A learned potential took the relaxation's first steps, and DFT finished it. No distortion of lower symmetry was looked for, except any that an order of spins or orbitals brings, so the crystal may be unstable against one.", "The values with spin–orbit coupling rest on a further run, with no atom moved. All the others leave it out.", "The hull is built from a list of measured and predicted phases of these elements, in the same method. Most of those were relaxed by a learned potential and then loosely by DFT, which in a few left the potential's cell as it was.", "In our tests the cohesive energies of 22 transition metals missed by 0.4 eV per atom on average, and a compound carries its elements' errors in proportion.", "The states at the Fermi level are averaged over about 0.1 eV.", "A label such as Au1 counts that element's sites, in the structure's order.", "The formation energy is relative to fcc Cu, fcc Au and α-Ga.", "Our list of phases has no other structure of this formula, so none was compared."], "structure": {"cell": {"a": 7.314, "c": 15.728}, "sites": [["Cu", "18f", -0.0002, 0.3205, 0.9497], ["Au", "6c", 0, 0, 0.3345], ["Au", "18f", 0.006, 0.6752, 0.2163], ["Ga", "3a", 0, 0, 0]], "relaxed_in": "r²SCAN", "before_relaxation": {"source": "a calculated one from the Alexandria database", "space_group": "R-3", "cell": {"a": 7.39, "c": 16.055}, "sites": [["Cu", "18f", 0.0035, 0.3249, 0.9501], ["Au", "6c", 0, 0, 0.3408], ["Au", "18f", 0.0022, 0.6713, 0.2158], ["Ga", "3a", 0, 0, 0]]}}, "values": {"formation_energy_eV_per_atom": 0.014, "energy_above_hull_meV_per_atom": 90, "cohesive_energy_eV_per_atom": 3.56, "band_gap_eV": 0.0, "states_at_fermi_level_per_eV_per_atom": 0.29, "unenhanced_sommerfeld_coefficient_mJ_per_K2_per_mol_of_atoms": 0.67, "density_g_per_cm3": 13.86, "volume_Å3_per_atom": 16.19, "magnetic_order": "none", "formation_energy_with_spin_orbit_eV_per_atom": 0.009, "band_gap_with_spin_orbit_eV": 0.0, "states_at_fermi_level_with_spin_orbit_per_eV_per_atom": 0.29, "dimensions_of_bonding": 3, "is_polar": false, "nearest_neighbours_Å": {"Cu–Ga": 2.47, "Cu–Au": 2.6}, "neighbours": {"Cu": "1 Ga at 2.47 Å, 7 Au at 2.60 to 2.69 Å and 2 Cu at 2.83 Å", "Au1": "6 Cu (3 at 2.60 and 3 at 2.62 Å) and 6 Au at 3.03 Å", "Au2": "5 Cu at 2.61 to 2.69 Å, 5 Au (2 at 2.89, 1 at 2.92 and 2 at 3.03 Å) and 1 Ga at 3.10 Å", "Ga": "6 Cu at 2.47 Å and 6 Au at 3.10 Å"}, "lowest_mixture_of_other_formulas": [{"formula": "CuAu", "space_group": "P4/mmm", "share_of_atoms": 0.667, "formation_energy_eV_per_atom": -0.055, "structure_is_from": "the Materials Project"}, {"formula": "Cu2Au3", "space_group": "I4/mmm", "share_of_atoms": 0.167, "formation_energy_eV_per_atom": -0.05, "structure_is_from": "Alexandria"}, {"formula": "Au3Ga2", "space_group": "Pnma", "share_of_atoms": 0.167, "formation_energy_eV_per_atom": -0.187, "structure_is_from": "Alexandria"}], "energy_above_that_mixture_meV_per_atom": 90}, "notes_on_the_results": {"notes": ["No lower state came from starting with parallel spins."]}, "run_times": {"relaxation_and_ground_state": ["The learned potential PET-MAD, first guess at the structure, which DFT may not use (15 atoms): 17 s on 4 vCPUs (AMD EPYC).", "r²SCAN single point, 2 runs (15 atoms): 26 s (162 k-points, light settings) and 32 s (50 k-points, spin-polarised) on 4 vCPUs (Intel Xeon).", "r²SCAN single point, 3 runs (15 atoms): from 9 s (448 k-points) to 18 s (162 k-points, spin-polarised, light settings) on 16 vCPUs, summing to 40 s.", "r²SCAN relaxation, 2 runs (15 atoms): 27 s (162 k-points, 7 steps) and 37 s (448 k-points, 4 steps) on 16 vCPUs (Intel Xeon).", "r²SCAN single point with band energies (15 atoms, 162 k-points, bands at 172 k-points): 34 s on 16 vCPUs (Intel Xeon).", "r²SCAN single point with density of states (15 atoms, 80 k-points, 640-point k-mesh for the density of states): 20 s on 16 vCPUs (Intel Xeon).", "r²SCAN+SOC single point with density of states (15 atoms, 80 k-points, 640-point k-mesh for the density of states): 59 s on 16 vCPUs (Intel Xeon).", "Together these used 63 vCPU-minutes."]}}